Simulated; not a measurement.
{"formula": "BiUS4", "space_group": "P2/m", "property": "magnetic ordering temperature, exchange couplings and magnons", "method": {"name": "r²SCAN+rVV10 fit to collinear orders' energies, with a classical Monte Carlo", "program": "The DFT code and UppASD 6.0.2", "known_error": "Our tests had too few crystals with such spins to give its error."}, "notes": ["The couplings are from the energies of collinear orders, with the relaxed crystal held. 18 runs were made, in cells of up to 24 atoms. The k-meshes have 16 to 36 points.", "The Curie–Weiss temperature is much rougher than an ordering temperature, and can have the wrong sign where couplings compete.", "With the same couplings, quantum spins S would have mean-field and Curie–Weiss temperatures (S + 1)/S times as large as these classical ones.", "The remaining notes are on the crystal's structure and ground state.", "A partly filled 5f shell has several states in r²SCAN, and a calculation can end in one that is up to 0.1 eV per atom above the lowest, with another gap and another ranking of the magnetic orders.", "The ground state's moments on uranium are the spins alone, without the orbital moments that spin–orbit coupling brings. The real moments on uranium, and their order, may be quite different, or they may vanish.", "r²SCAN puts the filled 5f levels of uranium too high and the empty ones too low, so the real gap may be much wider than r²SCAN's.", "The ground state's two gaps alone don't show whether spin–orbit coupling has inverted the bands.", "With spin–orbit coupling a gap in r²SCAN+rVV10 is usually too narrow, unless the bands are inverted, so it needn't be nearer the real one than the gap without.", "r²SCAN+rVV10 can choose the wrong magnetic order, or give one to a crystal that really has none."], "caution": "Some of these results are doubtful; see the notes after them.", "structure": {"cell": {"a": 5.805, "b": 4.027, "c": 6.912, "beta": 90.41}, "sites": [["Bi", "1a", 0, 0, 0], ["U", "1f", 0, 0.5, 0.5], ["S", "2m", 0.2416, 0, 0.3535], ["S", "2n", 0.2495, 0.5, 0.8109]], "relaxed_in": "r²SCAN+rVV10", "starting_structure": "a calculated one from the Open Quantum Materials Database"}, "values": {"neel_temperature_K": null}, "ground_state": {"method": "r²SCAN+rVV10", "program": "dft", "energy_above_hull_meV_per_atom": 58, "magnetic_order": "antiferromagnetic"}, "notes_on_the_results": {"notes": ["The fit is too poor for any of the figures below to be given as a value. Such a misfit comes from couplings of more than two spins, from orbitals that are filled differently in different orders, or from longer couplings than could be fitted.", "They are fitted to E = −Σ J e·e over pairs of unit vectors, so a positive J favours parallel spins. There are 6 couplings, out to 8.1 Å, which take in those of longer bonds. Of the couplings, 5 are too small to tell from none, and taken as none. The fit misses the energies by 0.49 meV per spin, where those energies span 6.2 meV per spin. The spins are U 1.0 μB, by the orders' net moments. Spin–orbit coupling is left out, and the functional describes the f moments of U badly, so what follows may be far from the truth.", "The chief couplings in meV, each with the first atom's number of such neighbours and how their spins lie: U–U −2.73 (2 at 4.03 Å, opposed).", "All of one atom's couplings add up to: U +5.46 meV. In such a sum each counts as positive where it favours this order. In the model, parallel spins lie 5.5 meV per spin above this order, with the structure held.", "In the model this order is stable against every small turn, so no spiral, canting or other order lies lower.", "In a classical Monte Carlo (UppASD) it orders at 0.69 K, against 21 K in mean field. Its couplings of over a twentieth of the strongest join the spins only into chains. The Monte Carlo's figure then rests on what little holds the order together, and on the shape of the sample that was simulated, so it isn't given as a value. Whether and where the real crystal orders would also depend on quantum fluctuations and on the anisotropy, which is left out. The Curie–Weiss temperature is −21 K for these classical spins.", "Magnons, by UppASD's linear spin-wave theory without anisotropy: their band is 11 meV wide, and long waves travel at 6.7 km/s in the fastest direction. The long waves' speed in the slowest direction couldn't be settled."]}, "run_times": {"this_property": ["r²SCAN+rVV10 single point, 14 runs (12 atoms, spin-polarised): from 17 s (30 k-points) to 36 s (36 k-points) on 4 vCPUs (Intel Xeon), summing to 6.1 min.", "r²SCAN+rVV10 single point, 4 runs (24 atoms, 16 k-points, spin-polarised): 12 to 18 s each on 16 vCPUs (Intel Xeon), summing to 57 s.", "UppASD, classical Heisenberg Monte Carlo temperature scan with the model's ground state and spin waves (2 spins and 2 couplings per cell, supercells of some thousands of spins): 25 s on 16 vCPUs (AMD EPYC).", "Together these used 46 vCPU-minutes."]}}